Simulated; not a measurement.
{"formula": "Ta3Pd", "space_group": "Cmmm", "property": "relaxed structure and formation energy", "method": {"name": "r²SCAN", "program": "dft", "known_error": "On alloys and other crystals with few anions or none in our tests, it missed measured formation enthalpies by 0.05 eV per atom and volumes by 1.5% on average. Its competing phases and elements may have used any of our builds. Put on one zero, their energies agreed within 0.13 meV per atom in nine of ten, but about one magnetic run in fifty ended in another state."}, "notes": ["A learned potential took the relaxation's first steps, and DFT finished it. No distortion of lower symmetry was looked for, except any that an order of spins or orbitals brings, so the crystal may be unstable against one.", "The values with spin–orbit coupling rest on a further run, with no atom moved. All the others leave it out.", "The hull is built from a list of measured and predicted phases of these elements, in the same method. Most of those were relaxed by a learned potential and then loosely by DFT, which in a few left the potential's cell as it was.", "In our tests the cohesive energies of 22 transition metals missed by 0.4 eV per atom on average, and a compound carries its elements' errors in proportion.", "The states at the Fermi level are averaged over about 0.1 eV.", "A label such as Ta1 counts that element's sites, in the structure's order.", "The formation energy is relative to bcc Ta and fcc Pd (ferromagnetic in r²SCAN, unlike the real metal; the moments lower that metal by about 10 meV per Pd atom)."], "structure": {"cell": {"a": 3.47, "b": 4.445, "c": 8.862}, "sites": [["Ta", "2a", 0, 0, 0], ["Ta", "4l", 0, 0.5, 0.2595], ["Pd", "2d", 0, 0, 0.5]], "relaxed_in": "r²SCAN", "before_relaxation": {"source": "a guess, made by putting other elements into another crystal's structure, and relaxing or resizing it with learned potentials", "space_group": "Cmmm", "cell": {"a": 3.45, "b": 4.447, "c": 8.907}, "sites": [["Ta", "2a", 0, 0, 0], ["Ta", "4l", 0, 0.5, 0.2584], ["Pd", "2d", 0, 0, 0.5]]}}, "values": {"formation_energy_eV_per_atom": -0.156, "energy_above_hull_meV_per_atom": 47, "cohesive_energy_eV_per_atom": 7.15, "band_gap_eV": 0.0, "states_at_fermi_level_per_eV_per_atom": 0.92, "unenhanced_sommerfeld_coefficient_mJ_per_K2_per_mol_of_atoms": 2.16, "density_g_per_cm3": 15.77, "volume_Å3_per_atom": 17.09, "magnetic_order": "none", "formation_energy_with_spin_orbit_eV_per_atom": -0.156, "band_gap_with_spin_orbit_eV": 0.0, "states_at_fermi_level_with_spin_orbit_per_eV_per_atom": 0.94, "dimensions_of_bonding": 3, "is_polar": false, "nearest_neighbours_Å": {"Ta–Pd": 2.75, "Ta–Ta": 2.82}, "neighbours": {"Ta1": "14 Ta at 2.82 to 3.47 Å", "Ta2": "4 Pd (2 at 2.75 and 2 at 3.08 Å) and 10 Ta at 2.82 to 3.47 Å", "Pd": "8 Ta (4 at 2.75 and 4 at 3.08 Å) and 4 Pd at 2.82 Å"}, "lowest_mixture_of_other_formulas": [{"formula": "Ta2Pd", "space_group": "P4/nmm", "share_of_atoms": 0.625, "formation_energy_eV_per_atom": -0.267, "structure_is_from": "OQMD"}, {"formula": "Ta8Pd", "space_group": "I4/mmm", "share_of_atoms": 0.375, "formation_energy_eV_per_atom": -0.096, "structure_is_by_analogy": true}], "energy_above_that_mixture_meV_per_atom": 47}, "notes_on_the_results": {"notes": ["Learned potentials relaxed some other structures of this formula and put them higher, and DFT didn't calculate them, so one may still be lower. The nearest are in space groups Pm-3n and I4/mmm, and are estimated to lie about 25 and 130 meV per atom higher.", "The relaxed crystal is itself among the listed phases, one built by analogy with a form of Nb₃Pd.", "No lower state came from starting with parallel or opposed spins."]}, "run_times": {"relaxation_and_ground_state": ["The learned potential PET-MAD, first guess at the structure, which DFT may not use (4 atoms): 9 s on 4 vCPUs (AMD EPYC).", "r²SCAN single point, 18 runs: from 7 s (4 atoms, 576 k-points, light settings) to 25 s (8 atoms, 294 k-points, spin-polarised, light settings) on 4 vCPUs (Intel Xeon), summing to 4.4 min.", "r²SCAN relaxation (4 atoms, 588 k-points, 5 steps): 13 s on 4 vCPUs (Intel Xeon).", "r²SCAN relaxation (4 atoms, 3,200 k-points, 5 steps): 7 s on 16 vCPUs (AMD EPYC).", "r²SCAN single point with band energies (4 atoms, 726 k-points, bands at 522 k-points): 16 s on 4 vCPUs (Intel Xeon).", "r²SCAN single point with density of states (4 atoms, 2,000 k-points): 23 s on 4 vCPUs (Intel Xeon).", "r²SCAN+SOC single point with density of states (4 atoms, 2,000 k-points): 23 s on 16 vCPUs (Intel Xeon).", "Together these used 30 vCPU-minutes."]}}